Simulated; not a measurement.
{"formula": "TaF5", "space_group": "C2/m", "property": "phonon spectrum", "method": {"name": "harmonic phonons by finite displacements in r²SCAN+rVV10", "program": "The DFT code for the forces and phonopy 4.13 for the interpolation, with our own scripts for the force constants and sums", "known_error": "In our tests of r²SCAN on insulators without moments, the highest optical frequency at Γ, without any longitudinal shift, was typically 1.3% from the measured one (91 crystals) and the entropy at 298 K 1.2% (62), with nine in ten within about 6 and 4%, but one soft polar mode was 30% too low."}, "notes": ["The force constants are from frozen waves at 6 distinct wavevectors, on a superlattice that is at least 9 Å across.", "The LO–TO splitting is from Born charges and ε∞ found by perturbation theory with r²SCAN.", "The optical frequencies at Γ are without the shift of the longitudinal modes.", "The sums over the modes are given whether or not the crystal survives to each temperature, and leave out anharmonicity and thermal expansion.", "The low modes, which move whole molecules or free atoms against one another, weren't tested against measurement.", "An instability between the calculated wavevectors could be missed, as could a weak one to a uniform strain.", "The Debye temperature is that of a Debye spectrum with the same mean frequency, and can lie far from the usual one, which rests on the sound waves.", "The dispersion's lines are in the reciprocal axes of the conventional cell, and run from Γ up to the wave that doubles the primitive cell. A point with * is interpolated, which is least sure for the lowest branches, and can make a real mode imaginary. At ζ = 0 the longitudinal modes have their shift for that direction. On a superlattice under 10 Å across, a low mode with * can be off by half or more, as one was in our test of HfVGe.", "Wavevectors q are in the reciprocal axes of the conventional cell. After ≡ comes the shortest equivalent one.", "The values leave out spin–orbit coupling.", "The remaining notes are on the crystal's structure and ground state.", "In a crystal of molecules, the gap in r²SCAN+rVV10 was typically 35 to 45% narrower than by G₀W₀ in our tests."], "caution": "Some of these results are doubtful; see the notes after them.", "structure": {"cell": {"a": 9.354, "b": 14.147, "c": 4.857, "beta": 98.85}, "sites": [["Ta", "4g", 0, 0.2057, 0], ["Ta", "4i", 0.2628, 0, 0.7391], ["F", "4i", 0.1266, 0, 0.4163], ["F", "4i", 0.3505, 0, 0.1134], ["F", "8j", 0.1142, 0.1875, 0.3463], ["F", "8j", 0.1232, 0.0962, 0.8794], ["F", "8j", 0.1221, 0.2913, 0.8731], ["F", "8j", 0.1278, 0.4018, 0.359]], "relaxed_in": "r²SCAN+rVV10", "starting_structure": "a measured one from the Crystallography Open Database"}, "values": {"has_imaginary_modes": false, "highest_frequency_cm-1": 755, "optical_frequencies_at_gamma_cm-1": [47, 53, 58, 63, 73, 81, 87, 100, 105, 105, 113, 114, 120, 122, 128, 129, 136, 136, 147, 148, 151, 154, 159, 166, 177, 178, 181, 183, 188, 199, 201, 201, 211, 222, 227, 236, 238, 239, 251, 252, 264, 272, 275, 276, 284, 289, 305, 307, 320, 450, 494, 496, 526, 623, 633, 640, 643, 665, 667, 668, 687, 691, 691, 718, 724, 744, 746, 748, 751], "highest_longitudinal_frequency_at_gamma_cm-1": 753, "frequencies_at_zone_boundary_cm-1": {"q = (1/2, 1/2, 0)": [25, 31, 41, 43, 45, 59, 61, 69, 87, 95, 97, 106, 113, 116, 118, 120, 125, 126, 129, 136, 136, 140, 143, 145, 157, 159, 167, 170, 180, 182, 183, 192, 205, 206, 217, 221, 227, 229, 230, 241, 250, 251, 257, 266, 269, 272, 274, 282, 292, 305, 308, 319, 451, 497, 526, 536, 632, 632, 643, 649, 666, 668, 685, 685, 695, 702, 721, 734, 745, 747, 748, 753], "q = (1, 0, 0) ≡ (0, 1, 0)": [34, 35, 40, 46, 47, 55, 62, 69, 90, 96, 100, 106, 112, 113, 118, 120, 124, 127, 129, 131, 135, 138, 141, 144, 150, 163, 164, 168, 177, 189, 191, 200, 201, 210, 216, 221, 229, 236, 236, 238, 247, 251, 256, 264, 265, 271, 274, 283, 292, 306, 307, 320, 451, 500, 535, 556, 623, 634, 637, 651, 667, 669, 685, 687, 693, 699, 719, 738, 744, 745, 749, 755], "q = (0, 0, 1/2)": [40, 41, 57, 57, 61, 64, 67, 71, 86, 86, 91, 97, 100, 104, 111, 119, 125, 125, 131, 134, 136, 138, 142, 160, 164, 165, 166, 181, 182, 188, 188, 198, 199, 205, 214, 220, 221, 231, 233, 235, 241, 242, 253, 260, 261, 265, 269, 284, 296, 298, 307, 316, 452, 490, 496, 523, 646, 654, 655, 668, 674, 677, 677, 682, 700, 705, 710, 715, 742, 745, 748, 748], "q = (1/2, 1/2, 1/2)": [46, 49, 52, 53, 60, 63, 66, 70, 85, 92, 93, 99, 101, 108, 115, 118, 120, 125, 129, 131, 134, 140, 141, 156, 164, 167, 171, 173, 184, 186, 189, 198, 203, 211, 211, 216, 230, 232, 236, 239, 245, 247, 250, 254, 259, 260, 271, 284, 292, 297, 308, 318, 451, 492, 504, 523, 645, 648, 656, 664, 674, 676, 682, 689, 697, 699, 711, 716, 743, 746, 746, 751], "q = (1, 0, 1/2) ≡ (0, 1, 1/2)": [47, 53, 56, 57, 58, 60, 66, 67, 87, 90, 94, 95, 104, 108, 114, 118, 120, 121, 125, 129, 136, 139, 143, 163, 165, 167, 167, 178, 185, 187, 188, 202, 207, 209, 214, 217, 226, 227, 235, 237, 241, 248, 252, 255, 256, 269, 269, 281, 293, 300, 307, 318, 451, 497, 502, 530, 642, 648, 658, 668, 672, 674, 682, 684, 690, 701, 709, 724, 742, 746, 749, 750]}, "dispersion_cm-1": {"(ζ, 0, 0)": {"ζ = 0": [0, 0, 0, 47, 53, 58, 63, 73, 81, 87, 100, 105, 105, 113, 114, 122, 123, 129, 136, 137, 143, 147, 148, 151, 154, 159, 176, 177, 178, 181, 183, 188, 201, 201, 206, 211, 227, 236, 238, 239, 247, 251, 252, 264, 272, 275, 276, 284, 289, 305, 308, 321, 450, 494, 526, 529, 632, 633, 643, 654, 665, 667, 681, 687, 691, 718, 723, 724, 746, 748, 750, 751], "ζ = 1/2*": [26, 31, 39, 42, 52, 52, 60, 71, 83, 92, 103, 111, 112, 113, 117, 120, 123, 125, 127, 137, 138, 141, 142, 149, 154, 158, 165, 170, 174, 182, 189, 193, 200, 216, 216, 220, 223, 226, 234, 237, 249, 255, 259, 266, 269, 272, 272, 283, 292, 305, 308, 319, 451, 507, 512, 538, 631, 633, 641, 652, 666, 668, 685, 688, 690, 707, 721, 731, 745, 747, 749, 752], "ζ = 1": [34, 35, 40, 46, 47, 55, 62, 69, 90, 96, 100, 106, 112, 113, 118, 120, 124, 127, 129, 131, 135, 138, 141, 144, 150, 163, 164, 168, 177, 189, 191, 200, 201, 210, 216, 221, 229, 236, 236, 238, 247, 251, 256, 264, 265, 271, 274, 283, 292, 306, 307, 320, 451, 500, 535, 556, 623, 634, 637, 651, 667, 669, 685, 687, 693, 699, 719, 738, 744, 745, 749, 755]}, "(0, ζ, 0)": {"ζ = 0": [0, 0, 0, 47, 53, 58, 63, 73, 81, 87, 103, 105, 107, 113, 114, 120, 122, 128, 129, 136, 141, 147, 150, 154, 159, 163, 166, 177, 178, 183, 188, 195, 199, 201, 211, 221, 222, 236, 238, 239, 243, 251, 252, 264, 273, 275, 276, 284, 289, 305, 307, 321, 450, 496, 526, 561, 623, 633, 640, 643, 665, 668, 687, 689, 691, 691, 724, 739, 744, 746, 751, 753], "ζ = 1/2*": [20, 22, 30, 47, 53, 57, 65, 66, 87, 91, 100, 105, 108, 116, 119, 120, 123, 127, 128, 130, 138, 142, 143, 153, 153, 166, 167, 172, 181, 181, 188, 199, 199, 210, 214, 221, 222, 235, 237, 239, 249, 249, 258, 260, 268, 273, 275, 284, 290, 306, 307, 320, 450, 498, 530, 558, 623, 634, 638, 647, 667, 668, 686, 688, 690, 695, 722, 739, 745, 745, 749, 755], "ζ = 1": [34, 35, 40, 46, 47, 55, 62, 69, 90, 96, 100, 106, 112, 113, 118, 120, 124, 127, 129, 131, 135, 138, 141, 144, 150, 163, 164, 168, 177, 189, 191, 200, 201, 210, 216, 221, 229, 236, 236, 238, 247, 251, 256, 264, 265, 271, 274, 283, 292, 306, 307, 320, 451, 500, 535, 556, 623, 634, 637, 651, 667, 669, 685, 687, 693, 699, 719, 738, 744, 745, 749, 755]}, "(0, 0, ζ)": {"ζ = 0": [0, 0, 0, 47, 53, 58, 63, 73, 81, 87, 100, 105, 105, 114, 114, 122, 122, 129, 136, 137, 137, 147, 148, 151, 154, 159, 171, 177, 178, 181, 183, 188, 201, 201, 201, 211, 227, 231, 236, 238, 251, 252, 255, 264, 272, 275, 276, 284, 289, 305, 309, 321, 450, 494, 506, 526, 633, 637, 643, 665, 667, 667, 682, 687, 691, 718, 721, 724, 746, 747, 748, 751], "ζ = 1/4*": [22, 29, 38, 53, 59, 61, 64, 72, 83, 85, 94, 99, 103, 105, 112, 124, 126, 130, 133, 133, 137, 142, 146, 156, 159, 160, 174, 175, 184, 184, 187, 192, 198, 207, 210, 216, 219, 233, 235, 236, 242, 250, 252, 263, 264, 269, 274, 284, 295, 305, 311, 313, 451, 492, 501, 525, 638, 648, 649, 666, 670, 671, 678, 687, 695, 713, 717, 718, 745, 746, 747, 750], "ζ = 1/2": [40, 41, 57, 57, 61, 64, 67, 71, 86, 86, 91, 97, 100, 104, 111, 119, 125, 125, 131, 134, 136, 138, 142, 160, 164, 165, 166, 181, 182, 188, 188, 198, 199, 205, 214, 220, 221, 231, 233, 235, 241, 242, 253, 260, 261, 265, 269, 284, 296, 298, 307, 316, 452, 490, 496, 523, 646, 654, 655, 668, 674, 677, 677, 682, 700, 705, 710, 715, 742, 745, 748, 748]}}, "density_of_states": {"bin_width_cm-1": 40, "percent_of_modes": [2, 9, 10, 13, 10, 10, 10, 7, 0, 0, 0, 1, 2, 2, 0, 1, 7, 7, 7]}, "mean_frequency_cm-1": 305, "mean_frequency_by_element_cm-1": {"Ta": 177, "F": 330}, "debye_temperature_of_the_mean_frequency_K": 585, "widest_gap_cm-1": 129, "branch_groups": [{"branches": 52, "range_cm-1": [0, 321], "kinetic_energy_percent": {"F": 80, "Ta": 20}}, {"branches": 1, "range_cm-1": [450, 452], "kinetic_energy_percent": {"F": 99}}, {"branches": 3, "range_cm-1": [490, 561], "kinetic_energy_percent": {"F": 97}}, {"branches": 16, "range_cm-1": [623, 755], "kinetic_energy_percent": {"F": 91}}], "zero_point_energy_meV_per_atom": 56.7, "vibrational_free_energy_meV_per_atom": {"50 K": 56, "100 K": 53, "200 K": 38, "298 K": 16, "600 K": -93, "1000 K": -292}, "vibrational_entropy_J_per_K_mol_atoms": {"50 K": 3.1, "100 K": 8.8, "200 K": 18.7, "298 K": 26.2, "600 K": 41.5, "1000 K": 53.7}, "isochoric_heat_capacity_J_per_K_mol_atoms": {"50 K": 5.4, "100 K": 11.3, "200 K": 17.1, "298 K": 20.1, "600 K": 23.4, "1000 K": 24.3}, "isochoric_specific_heat_at_298_K_J_per_g_K": 0.437, "mean_on_site_force_constant_N_per_m": {"Ta": 757, "F": 181}, "rms_displacement_along_one_axis_at_298_K_Å": {"Ta": 0.11, "F": 0.144}, "rms_displacement_along_one_axis_at_0_K_Å": {"Ta": 0.035, "F": 0.068}, "rms_displacement_by_axis_at_298_K_Å": {"Ta": {"a": 0.108, "b": 0.103, "c": 0.115}, "F": {"a": 0.144, "b": 0.142, "c": 0.145}}}, "measured": ["Measured: heat capacity 130.46 J/(mol K) (298 K).", "Measured: heat capacity 21.743 J/(K·mol of atoms) (298 K).", "Measured: standard entropy 171.5 J/(mol K) (298 K)."], "ground_state": {"method": "r²SCAN+rVV10", "program": "dft", "energy_above_hull_meV_per_atom": 0, "magnetic_order": "none"}, "notes_on_the_results": {"notes": ["The zone's boundary is listed only where a wave doubles the cell. The softest mode there has 66% of its kinetic energy on Ta and 34% on F. F moves furthest.", "The displacements are rough, since they rest on long waves that slide layers, chains or molecules past one another.", "The remaining notes are on the crystal's structure and ground state.", "Its volume ends 7% smaller than in the measured structure from which it began. The calculation leaves out thermal and zero-point expansion."]}, "run_times": {"this_property": ["r²SCAN+rVV10 single point (24 atoms, 40 k-points): 32 s on 4 vCPUs (Intel Xeon).", "r²SCAN+rVV10 single point, 173 runs: from 5 s (24 atoms, 40 k-points) to 30 s (48 atoms, 20 k-points) on 16 vCPUs, summing to 47 min.", "r²SCAN DFPT permittivity and Born charges with their ground state (24 atoms, 36 k-points, further k-points of its own for the field's response): 11 s on 16 vCPUs (Intel Xeon).", "phonopy, phonon spectrum and thermal properties from given force constants (24 atoms): 5 s on 4 vCPUs (AMD EPYC).", "phonopy, phonon density of states from given force constants (24 atoms): 2 s on 4 vCPUs (AMD EPYC).", "phonopy, phonon dispersion from given force constants (24 atoms): 1 s on 4 vCPUs (AMD EPYC).", "Together these used 13 vCPU-hours."]}}